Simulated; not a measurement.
{"formula": "La2NiAg2", "space_group": "C2/m", "property": "plasma frequency and Fermi velocity", "method": {"name": "r²SCAN", "program": "The DFT code and BoltzTraP2 26.3.1", "known_error": "In our tests on 28 metals, its plasma frequencies missed the measured ones by 13% in the median and were mostly too high, most of all in the magnets Fe and FeSn, at 1.7 and 2.6 times the measured."}, "notes": ["BoltzTraP2 interpolated the bands from 2017 irreducible k-points. The sums over the Fermi surface are at 300 K, without spin–orbit coupling. The plasma frequency is Drude's, unscreened. All electrons are taken to have one mean free path λ, which isn't calculated. Correlations that make electrons heavier are left out."], "structure": {"cell": {"a": 11.395, "b": 3.991, "c": 12.02, "beta": 115.03}, "sites": [["La", "4i", 0.0612, 0, 0.3562], ["La", "4i", 0.2002, 0, 0.1226], ["Ni", "4i", 0.2839, 0, 0.6978], ["Ag", "4i", 0.369, 0, 0.4164], ["Ag", "4i", 0.4786, 0, 0.1139]], "relaxed_in": "r²SCAN", "starting_structure": "a calculated one from the Alexandria database"}, "values": {"plasma_frequency_eV": 2.81, "rms_fermi_velocity_1e5_m_per_s": 3.61, "resistivity_times_mean_free_path_1e-16_ohm_m2": 24.1, "lowest_plasma_frequency_eV": 2.33, "highest_plasma_frequency_eV": 3.3, "resistivity_times_mean_free_path_along_best_axis_1e-16_ohm_m2": 17.9, "resistivity_times_mean_free_path_along_worst_axis_1e-16_ohm_m2": 32.5}, "ground_state": {"method": "r²SCAN", "program": "dft", "energy_above_hull_meV_per_atom": 37, "magnetic_order": "none"}, "notes_on_the_results": {"notes": ["The plasma frequency is 3.30 eV along b, 2.72 at 4° from the normal to the ab plane and 2.33 at 4° from a, with a root mean square of 2.81. On their own k-mesh, these sums have 0.58 states per eV and atom at the Fermi level.", "The resistivity times λ is 17.9 × 10⁻¹⁶ Ω m² along b, 26.6 at 13° from the normal to the ab plane and 32.5 at 13° from a, with a harmonic mean of 24.1."]}, "run_times": {"this_property": ["r²SCAN single point with band energies, 8 runs (10 atoms, 200 k-points): from 16 s (bands at 96 k-points) to 49 s (bands at 320 k-points) on 16 vCPUs, summing to 4.1 min.", "BoltzTraP2, band interpolation and Boltzmann transport, 4 runs (10 atoms, 8 bands): from 3 s (96 irreducible k-points) to 20 s (2,017 irreducible k-points) on 4 vCPUs (AMD EPYC), summing to 30 s.", "Together these used 68 vCPU-minutes."]}}